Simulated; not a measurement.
{"material": "amorphous SiO₂/largely crystalline HfO₂ with an oxide layer of 75% Ti and 25% Yb", "family": "dipole layers between amorphous silica and largely crystalline hafnia", "design": {"dopant": "Ti", "codopant": "Yb", "share": 25}, "added_cations_1e14_per_cm2": {"Ti": 5.44, "Yb": 1.81}, "method": "Learned potentials made this structure. NEP89 quenched the two films, and PET-MAD relaxed them, and then, with every mass set to 25 u, melted the middle of the stack at 5000 K, held it at 3200 K for 4.5 ps, cooled it to 1400 K in 9 ps and then to 100 K, and relaxed it. r²SCAN in VASP at 420 eV (PAW, Γ point, dipole correction) then relaxed it for up to 12 steps, towards 0.12 eV/Å. Atoms tagged 0 stayed where the potentials put them, and those tagged 2 moved as one body. A threshold shift is the vacuum step of a blank, which is the same stack with a layer of HfO₂, less this stack's. The learned potential is poor for open 4f shells, so it melted Lu in place of Yb, and only the DFT relaxation tells the two apart. There Yb is trivalent, with its 4f electrons held in the core, so their levels are left out of the gap. Our DFT code has no PAW file of Eu, Gd or Yb with 4f in the core, so VASP calculated these cells. The undoped ones are our DFT code's.", "check_against_measurements": "This method missed its check: for six elements, differences between mean shifts were 0.32 V off, where 0.25 was allowed and predicting no change gives 0.44. That supports a large change's direction, and not its size. The other quantities are unchecked. Measured with Ti alone, in other stacks: about +0.25 V for 1 nm of its oxide (Maeng et al., Applied Physics Letters 96, 082905, 2010). No measured shift was compared for Yb.", "limits": "There is no silicon channel, gate metal or fixed charge, and the layer was put at the interface by hand. The potentials have no explicit long-range electrostatics. PET-MAD's energies favour large dipoles more than r²SCAN's do, so it probably exaggerates differences between layers. The slab's free faces can set its gap. The melt's height is fixed by an assumed volume for each oxide, which the added thickness mostly repeats.", "note": "This is one small glass. Its step scatters from glass to glass by 0.6 to 1.2 V, depending on the layer, so only the mean of many is a prediction. A state's shares are of its weight inside VASP's PAW spheres, and another division would give other shares.", "zero_of_the_shifts": "The blank only adds HfO₂ to HfO₂, which should shift nothing, yet its vacuum step lies 0.26 ± 0.05 V from that of the stack with no layer, for an unknown cause. So the zero of these shifts is unsure by about that much, and those from the blank were mostly more negative than the measured ones. This layer's mean shift is negative from the blank and positive from the stack with no layer, so the calculation doesn't show which way it moves a threshold.", "threshold_shift_of_all_cells_V": {"mean": -0.087, "standard_error": 0.07, "cells": 126, "mean_from_the_stack_with_no_layer": 0.182}, "r2SCAN": {"vacuum_step_hafnia_less_silica_eV": -1.448, "slab_gap_eV": 2.655, "highest_filled_state_shares": {"Si": 0.0, "O": 0.88, "Hf": 0.09, "Ti": 0.01, "Yb": 0.02}, "lowest_empty_state_shares": {"Si": 0.01, "O": 0.09, "Hf": 0.02, "Ti": 0.89, "Yb": 0.0}, "threshold_shift_V": 0.075, "largest_force_left_eV_per_angstrom": 0.115, "dopants": {"Ti": {"effective_coordination_number": 4.41, "oxygen_bond_angstrom": 1.87, "share_of_its_oxygens_on_Si": 0.33, "share_of_its_oxygens_on_Hf": 0.57}, "Yb": {"effective_coordination_number": 6.08, "oxygen_bond_angstrom": 2.234, "share_of_its_oxygens_on_Si": 0.31, "share_of_its_oxygens_on_Hf": 0.54}}, "Si_O_Si_bridges": 42, "oxygens_on_one_Si": 12, "O_O_bonds": 0}, "structure_from_the_learned_potentials": {"cell_angstrom": [10.5, 10.5, 29.0], "elements": "Si Si Si O Si O Si O O O O Si Si Si Si O O Si O Si Si O O Si O Si O O Si O O Si O Si O Si Si O Si Si Si O O O O O O O O Si O O O O Si O O O O O O O O O O O O O O O O O O Hf Hf O O O O O O O O O Hf O O O O O O O O Hf O O O Hf O Hf O O Hf O Hf Hf Hf O O O Hf O O Hf Hf O O Hf O O Hf Hf O O O Hf Hf O O Hf Hf O Hf O O O O Hf Hf O O Hf O O O Ti O O Ti O O Yb O O O O Ti Ti O Yb O Ti Ti O O O O", "tags": "10111100011101110101110110100110100001000111000001010100100100000101011121111211211122212221211122121122112222222211222211212111121121211212122111111111111111111111111", "positions_angstrom": [[3.02, 5.319, 11.362], [4.583, 10.281, 6.287], [7.584, 5.848, 10.731], [9.658, 0.335, 12.211], [0.216, 9.67, 11.979], [8.155, 4.408, 10.183], [7.96, 3.932, 8.673], [3.571, 0.845, 5.529], [2.392, 4.998, 7.791], [1.289, 3.62, 14.236], [6.263, 6.541, 9.983], [9.89, 8.832, 14.829], [2.43, 1.911, 6.046], [3.153, 0.214, 11.481], [4.561, 2.859, 10.755], [3.009, 0.466, 9.891], [4.439, 0.126, 7.89], [0.839, 5.108, 13.604], [9.932, 1.533, 7.546], [8.412, 4.167, 12.897], [8.566, 1.332, 11.576], [4.164, 5.577, 12.494], [4.771, 2.489, 9.068], [0.618, 2.553, 15.263], [5.805, 3.302, 11.602], [3.667, 1.329, 8.692], [3.03, 6.282, 10.025], [2.744, 3.464, 5.618], [8.448, 7.494, 6.844], [0.099, 8.798, 13.356], [9.548, 2.532, 15.589], [3.612, 7.319, 6.574], [1.587, 5.341, 12.18], [7.721, 10.218, 6.106], [0.664, 5.128, 5.926], [2.115, 6.365, 8.623], [6.062, 6.389, 8.313], [8.934, 2.863, 12.065], [2.249, 4.91, 6.167], [8.604, 1.15, 8.399], [9.87, 1.815, 5.942], [3.256, 3.819, 10.764], [0.02, 8.79, 10.592], [8.788, 6.918, 10.547], [9.361, 3.34, 5.604], [0.924, 1.578, 5.477], [7.606, 2.42, 8.214], [9.434, 7.773, 8.122], [8.337, 8.736, 5.804], [9.972, 7.541, 9.649], [4.711, 6.505, 7.453], [3.959, 9.491, 12.232], [7.852, 10.403, 7.718], [7.136, 0.927, 12.114], [9.651, 4.77, 6.348], [9.295, 4.494, 7.921], [0.664, 6.502, 9.32], [6.132, 10.405, 5.76], [3.072, 6.178, 5.518], [7.487, 3.498, 14.1], [4.128, 8.732, 5.988], [7.008, 7.414, 7.538], [8.808, 6.131, 6.014], [6.715, 4.896, 8.302], [2.352, 7.602, 7.584], [0.931, 1.008, 14.882], [8.712, 0.802, 5.362], [4.045, 1.566, 11.831], [2.51, 1.845, 7.673], [8.857, 1.074, 9.975], [0.592, 8.906, 15.982], [9.744, 4.939, 13.437], [8.622, 1.706, 23.564], [3.093, 6.9, 19.316], [5.726, 8.642, 18.163], [3.054, 9.216, 15.15], [7.214, 5.098, 19.827], [8.592, 3.457, 21.61], [2.041, 1.834, 19.519], [4.587, 3.477, 14.554], [0.938, 8.692, 23.638], [9.738, 8.745, 19.948], [4.258, 3.103, 17.646], [4.241, 7.276, 14.437], [4.747, 5.194, 22.094], [8.626, 8.698, 23.574], [8.589, 10.446, 21.618], [9.731, 5.314, 19.891], [5.866, 3.448, 21.798], [3.376, 1.699, 23.576], [8.595, 6.956, 21.608], [4.447, 8.647, 19.908], [0.622, 6.951, 21.808], [3.359, 3.562, 19.524], [1.549, 7.001, 17.624], [4.356, 5.274, 19.95], [3.378, 8.69, 23.564], [7.336, 6.948, 23.19], [1.939, 8.709, 19.5], [10.002, 5.202, 22.095], [6.767, 6.872, 17.982], [7.151, 8.719, 19.681], [7.331, 3.452, 23.19], [3.343, 6.928, 21.616], [0.414, 1.681, 18.389], [8.356, 10.388, 19.531], [10.002, 8.697, 22.107], [3.337, 10.451, 21.619], [3.338, 3.439, 21.61], [3.376, 5.185, 23.57], [10.003, 1.7, 22.102], [0.936, 1.7, 23.632], [0.933, 5.2, 23.628], [7.334, 10.45, 23.198], [3.176, 10.441, 19.452], [4.017, 7.475, 17.596], [0.614, 3.45, 21.812], [2.087, 10.446, 23.208], [6.187, 8.695, 23.622], [0.616, 10.447, 21.824], [5.869, 1.632, 18.132], [7.606, 6.712, 16.145], [6.181, 5.199, 23.619], [9.757, 1.587, 20.034], [8.623, 5.206, 23.561], [8.15, 6.829, 19.558], [2.622, 7.164, 15.861], [3.424, 1.426, 15.655], [7.206, 1.64, 19.669], [2.086, 6.942, 23.201], [0.346, 8.698, 18.181], [9.768, 10.498, 18.029], [4.746, 1.699, 22.1], [7.055, 10.413, 17.742], [6.184, 1.705, 23.623], [4.569, 1.722, 19.885], [4.534, 10.442, 17.967], [4.754, 8.694, 22.097], [8.255, 3.496, 19.534], [5.862, 10.449, 21.813], [6.442, 8.582, 16.121], [2.086, 3.446, 23.199], [5.868, 6.944, 21.799], [2.009, 4.955, 19.041], [5.732, 10.256, 14.263], [4.715, 5.38, 14.272], [1.259, 6.258, 14.676], [6.291, 5.758, 15.001], [4.459, 9.032, 13.916], [1.45, 2.908, 16.67], [8.641, 4.964, 16.383], [0.128, 5.287, 17.955], [9.408, 7.164, 17.896], [6.645, 1.617, 15.834], [9.807, 3.323, 18.188], [8.991, 7.521, 15.024], [3.449, 3.279, 16.007], [2.182, 0.161, 15.883], [7.499, 5.409, 12.295], [5.884, 1.984, 13.364], [8.779, 10.051, 15.084], [7.96, 3.319, 15.972], [7.103, 10.29, 15.701], [1.797, 0.048, 17.71], [1.652, 10.438, 11.974], [3.412, 5.24, 15.802], [7.138, 3.211, 17.701]]}, "structure_after_r2SCAN": {"cell_angstrom": [10.5, 10.5, 29.0], "elements": "Si Si Si O Si O Si O O O O Si Si Si Si O O Si O Si Si O O Si O Si O O Si O O Si O Si O Si Si O Si Si Si O O O O O O O O Si O O O O Si O O O O O O O O O O O O O O O O O O Hf Hf O O O O O O O O O Hf O O O O O O O O Hf O O O Hf O Hf O O Hf O Hf Hf Hf O O O Hf O O Hf Hf O O Hf O O Hf Hf O O O Hf Hf O O Hf Hf O Hf O O O O Hf Hf O O Hf O O O Ti O O Ti O O Yb O O O O Ti Ti O Yb O Ti Ti O O O O", "tags": "10111100011101110101110110100110100001000111000001010100100100000101011121111211211122212221211122121122112222222211222211212111121121211212122111111111111111111111111", "positions_angstrom": [[3.115, 5.358, 11.266], [4.583, 10.281, 6.287], [7.611, 5.936, 10.692], [9.951, 0.477, 12.097], [0.364, 9.7, 11.834], [8.19, 4.49, 10.159], [7.96, 3.932, 8.673], [3.571, 0.845, 5.529], [2.392, 4.998, 7.791], [1.353, 3.624, 13.935], [6.276, 6.59, 9.962], [9.953, 8.808, 14.567], [2.43, 1.911, 6.046], [3.295, 0.162, 11.4], [4.619, 2.862, 10.723], [2.982, 0.468, 9.858], [4.439, 0.126, 7.89], [0.884, 5.148, 13.425], [9.932, 1.533, 7.546], [8.461, 4.22, 12.721], [8.715, 1.353, 11.557], [4.318, 5.658, 12.305], [4.771, 2.489, 9.068], [0.675, 2.518, 14.909], [5.908, 3.272, 11.515], [3.667, 1.329, 8.692], [3.108, 6.316, 9.944], [2.744, 3.464, 5.618], [8.448, 7.494, 6.844], [0.142, 8.732, 13.108], [9.62, 2.515, 15.252], [3.612, 7.319, 6.574], [1.691, 5.465, 12.064], [7.721, 10.218, 6.106], [0.664, 5.128, 5.926], [2.115, 6.365, 8.623], [6.062, 6.389, 8.313], [9.036, 2.916, 11.93], [2.249, 4.91, 6.167], [8.604, 1.15, 8.399], [9.87, 1.815, 5.942], [3.316, 3.824, 10.762], [0.112, 8.879, 10.433], [8.819, 7.01, 10.554], [9.361, 3.34, 5.604], [0.924, 1.578, 5.477], [7.606, 2.42, 8.214], [9.434, 7.773, 8.122], [8.337, 8.736, 5.804], [10.009, 7.576, 9.622], [4.711, 6.505, 7.453], [4.198, 9.415, 11.969], [7.852, 10.403, 7.718], [7.353, 0.899, 12.22], [9.651, 4.77, 6.348], [9.295, 4.494, 7.921], [0.677, 6.494, 9.337], [6.132, 10.405, 5.76], [3.072, 6.178, 5.518], [7.549, 3.536, 13.92], [4.128, 8.732, 5.988], [7.008, 7.414, 7.538], [8.808, 6.131, 6.014], [6.715, 4.896, 8.302], [2.352, 7.602, 7.584], [1.019, 0.984, 14.528], [8.712, 0.802, 5.362], [4.148, 1.53, 11.767], [2.51, 1.845, 7.673], [8.853, 1.039, 9.958], [0.663, 8.864, 15.697], [9.799, 5.005, 13.213], [8.667, 1.77, 23.159], [3.127, 6.941, 18.962], [5.782, 8.688, 17.84], [3.101, 9.214, 14.802], [7.287, 5.161, 19.475], [8.637, 3.521, 21.204], [2.1, 1.883, 19.12], [4.655, 3.522, 14.289], [0.983, 8.756, 23.232], [9.789, 8.8, 19.571], [4.316, 3.118, 17.301], [4.332, 7.271, 14.29], [4.792, 5.258, 21.688], [8.671, 8.762, 23.168], [8.634, 10.509, 21.212], [9.786, 5.374, 19.483], [5.912, 3.511, 21.392], [3.422, 1.762, 23.171], [8.64, 7.02, 21.203], [4.504, 8.7, 19.531], [0.667, 7.014, 21.403], [3.4, 3.61, 19.136], [1.6, 7.045, 17.368], [4.376, 5.332, 19.564], [3.423, 8.753, 23.159], [7.381, 7.011, 22.785], [2.004, 8.783, 19.157], [10.047, 5.266, 21.69], [6.779, 6.922, 17.691], [7.212, 8.79, 19.329], [7.376, 3.516, 22.785], [3.388, 6.992, 21.211], [0.465, 1.722, 18.008], [8.412, 10.45, 19.15], [10.047, 8.761, 21.702], [3.382, 10.515, 21.214], [3.383, 3.502, 21.205], [3.421, 5.249, 23.165], [10.048, 1.764, 21.697], [0.98, 1.764, 23.227], [0.978, 5.264, 23.223], [7.379, 10.513, 22.793], [3.228, 10.504, 19.068], [4.051, 7.532, 17.255], [0.66, 3.514, 21.406], [2.132, 10.509, 22.802], [6.232, 8.759, 23.216], [0.661, 10.511, 21.419], [5.919, 1.681, 17.772], [7.704, 6.757, 15.903], [6.226, 5.262, 23.214], [9.815, 1.647, 19.647], [8.668, 5.27, 23.155], [8.2, 6.894, 19.195], [2.676, 7.214, 15.61], [3.549, 1.45, 15.264], [7.27, 1.692, 19.281], [2.131, 7.006, 22.795], [0.419, 8.759, 17.846], [9.83, 10.549, 17.66], [4.791, 1.763, 21.694], [7.104, 10.445, 17.413], [6.229, 1.769, 23.218], [4.623, 1.765, 19.507], [4.59, 10.489, 17.593], [4.799, 8.757, 21.692], [8.306, 3.558, 19.159], [5.906, 10.512, 21.408], [6.535, 8.589, 15.803], [2.131, 3.51, 22.793], [5.913, 7.008, 21.394], [2.054, 4.94, 18.602], [5.762, 10.301, 14.081], [4.832, 5.407, 14.074], [1.252, 6.224, 14.582], [6.393, 5.736, 14.857], [4.599, 8.99, 13.69], [1.513, 2.848, 16.325], [8.779, 5.023, 16.098], [0.145, 5.338, 17.525], [9.422, 7.244, 17.51], [6.723, 1.654, 15.562], [9.828, 3.344, 17.787], [9.018, 7.522, 14.704], [3.47, 3.328, 15.692], [2.305, 0.208, 15.544], [7.497, 5.477, 12.242], [5.945, 1.971, 13.284], [8.891, 10.061, 14.825], [8.063, 3.37, 15.736], [7.202, 10.309, 15.418], [1.851, 0.07, 17.366], [1.862, 10.302, 11.996], [3.454, 5.258, 15.54], [7.134, 3.314, 17.388]]}, "run_times": ["melt and quench of 2 cells with the learned potential PET-MAD, 64 runs (167 atoms): 2,597 to 5,814 s each on 4 vCPUs (AMD EPYC, Intel Xeon).", "r²SCAN relaxation in VASP, 128 runs (167 atoms): 1,083 to 16,173 s each on 16 vCPUs (AMD EPYC, Intel Xeon).", "HSE06 single point in VASP, 4 runs (167 atoms): 1,856 to 2,210 s each on 16 vCPUs (AMD EPYC, Intel Xeon)."]}